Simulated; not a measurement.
{"formula": "Sc4W2Si3C3", "space_group": "C2/c", "property": "Bader charges", "method": {"name": "r²SCAN, with Bader's analysis of the density", "program": "our DFT code", "known_error": "In our tests on over 100 crystals, our DFT code's and VASP's mean charges of an element differed by 0.01 e in the median, and by about 0.3 e at most, in perchlorates, where our DFT code's match a calculation with all the electrons."}, "notes": ["A Bader charge is not an oxidation state: in a salt it's usually smaller, and in an alloy it also counts how the atoms share the space.", "Our own script averages the atoms' charges, and gives any maximum of the density on a bond between two like atoms of a non-metal or metalloid to those atoms.", "Electrons between the atoms, as in an electride, count as an atom's unless the density has a maximum there.", "The values leave out spin–orbit coupling."], "structure": {"cell": {"a": 9.616, "b": 5.591, "c": 13.405, "beta": 103.9}, "sites": [["Sc", "8f", 0.1158, 0.0754, 0.1], ["Sc", "8f", 0.2127, 0.0897, 0.3996], ["W", "8f", 0.0625, 0.4115, 0.9196], ["Si", "4e", 0, 0.8413, 0.25], ["Si", "8f", 0.1307, 0.4572, 0.2488], ["C", "4c", 0.25, 0.25, 0], ["C", "8f", 0.0794, 0.2613, 0.4997]], "relaxed_in": "r²SCAN", "starting_structure": "a calculated one from the Open Quantum Materials Database"}, "values": {"mean_charges_e": {"Sc": 1.61, "W": 1.02, "Si": -0.95, "C": -1.87}, "mean_basin_volumes_Å3": {"Sc": 10.2, "W": 14.7, "Si": 21.7, "C": 13.2}}, "ground_state": {"method": "r²SCAN", "program": "our DFT code", "energy_above_hull_meV_per_atom": 0, "magnetic_order": "none"}, "run_times": {"this_property": ["Our DFT code, r²SCAN single point with Bader charges (24 atoms, 240 k-points): 27 s on 16 vCPUs (AMD EPYC)."]}}